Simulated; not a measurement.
{"formula": "Ca7Ag3N2", "space_group": "Cmmm", "property": "optical response and colour of a metal", "method": {"name": "r²SCAN", "program": "dft", "known_error": "In our tests on 21 metals, its reflectance near 633 nm missed the measured one by 4 percentage points in the median, but by 19 to 28 in copper, TiN and AuAl₂, and in an earlier test by 38 in VN."}, "notes": ["The spectrum is that of independent particles, without local fields or spin–orbit coupling. The free electrons' damping isn't calculated, but taken as 0.1 eV. The transitions between bands are smeared by 0.1 eV, and their lifetimes, which would smooth peaks and dips, are left out.", "A reflectance is a flat surface's at normal incidence, and the colour is that of its mirror reflection in daylight. They and ε are means over polarisations. The film is free-standing and has that mean ε, and the sunlight is AM1.5G. The sphere is far smaller than the wavelength, and a value for a range is a mean over photon energy. The dip is the lowest clear local minimum from 390 to 750 nm, and its place is only rough.", "r²SCAN puts the filled d bands of Ag too high, so any transitions from them begin too low, in a true metal by some tenths of an eV.", "The lowest plasmon is taken as the first energy at which ε₁ rises through zero with an ε₂ under 2, or under 5 if that zero is sharp. The strongest peak of energy loss can lie far higher. Over 8 eV ε₁ often grazes zero, so the plasmon can be many eV wide, and another zero could have counted. Its energy hasn't been tested against measurement."], "values": {"unscreened_plasma_energy_of_free_electrons_eV": 3.22, "least_unscreened_plasma_energy_over_polarisations_eV": 2.09, "polarisation_of_plasmon_and_onset": "along c", "lowest_plasmon_eV": 9.71, "interband_onset_eV": null, "reflectance_percent": {"450 nm": 37, "550 nm": 32, "633 nm": 26, "650 nm": 26}, "permittivity_at_633_nm": {"ε1": 3.5, "ε2": 5.2}, "dip_in_reflectance": {"wavelength_nm": 720, "reflectance_percent": 22}, "interband_ε2": {"0.5 eV": 48, "0.75 eV": 22, "1 eV": 6.1, "1.25 eV": 3.4, "1.5 eV": 3.1, "2 eV": 5.5, "3 eV": 6.8, "5 eV": 3.6}, "colour_CIELAB": {"L*": 63, "a*": -5, "b*": -7, "C*": 8}, "sunlight_absorbed_by_an_opaque_piece_percent": 51, "daylight_through_a_10_nm_film_percent": 49, "width_of_hyperbolic_range_eV": 0.0, "absorption_of_a_small_sphere_in_water_um2_per_um3": {"400 to 700 nm": 23, "700 to 1350 nm": 21}, "mean_interband_ε2_from_800_to_2500_nm": 13}, "structure": {"cell": {"a": 4.856, "b": 24.204, "c": 4.799}, "sites": [["Ca", "2a", 0, 0, 0], ["Ca", "4i", 0, 0.1979, 0], ["Ca", "4i", 0, 0.3997, 0], ["Ca", "4j", 0, 0.1, 0.5], ["Ag", "2c", 0.5, 0, 0.5], ["Ag", "4j", 0, 0.2882, 0.5], ["N", "4i", 0, 0.1018, 0]], "relaxed_in": "r²SCAN", "starting_structure": "a calculated one, made by putting other elements into a structure from the Materials Project or the Crystallography Open Database and relaxing it with the learned potential PET-OMat"}, "ground_state": {"method": "r²SCAN", "program": "dft", "energy_above_hull_meV_per_atom": 42, "magnetic_order": "none"}, "notes_on_the_results": {"notes": ["The free electrons' plasma energy is 3.22 eV (3.2 along a, 2.1 along b and 4.0 along c). The plasmon is given for light polarised along c, where the crystal conducts best. That polarisation's ε₁ first rises through zero at 1.86 eV, but with an ε₂ of 4.0 that is too damped to count as a plasmon. With such a loss a zero counts only if its width is under a fifth of its energy, and this one's width is 1.35 eV. The lowest zero that is sharp, or has little loss, is the plasmon at 9.71 eV. By axis, the lowest plasmons are: none under 8 eV (a zero at 1.64 eV is too damped) along a, 1.62 eV (a zero at 0.31 eV is too damped) along b and none under 8 eV (a zero at 1.86 eV is too damped) along c.", "Up to 8 eV, the mean ε₂ of the transitions between bands has local peaks of 9.2 at 2.4 eV and 3.7 at 5.4 eV. For light polarised along c, the ε₂ of the transitions between bands is already over 1 at 0.3 eV, the lowest energy that is looked at, so no onset is given. A clear window, in which it stays under 1 just above the plasmon, is looked for only where the plasmon lies under 5 eV.", "At 633 nm, depending on the polarisation, it reflects 30% along a, 25% along b and 24% along c, a contrast of 7 points by the unrounded values.", "Between 0.5 and 5 eV, a small sphere of it in water absorbs with its most prominent peak at 1.43 eV, where its cross-section for each volume is 48 μm² per μm³ and ε is −3.6 + 2.8i for the polarisation that absorbs most. By 5 eV that cross-section has risen further, to 58. The sphere's plasmon needs ε₁ near −3.5 and a small ε₂.", "From 2.49 eV to 3.35 eV, ε₁ is negative for one polarisation and positive for another, and that is the widest of several such stretches. But to count as hyperbolic it has to be larger in size than ε₂ in both, and no such range is 0.05 eV wide. Within that stretch it comes nearest at 2.72 eV, where ε is 0.78 + 7.6i along a, −2.2 + 8.7i along b and 2.7 + 6.5i along c."]}, "run_times": {"this_property": ["r²SCAN single point with independent-particle optics (12 atoms, 243 k-points, 185 bands, k·p interpolation between the k-points): 2.3 min on 4 vCPUs (AMD EPYC)."]}}